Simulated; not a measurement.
{"formula": "Sc2ZrAlO", "space_group": "P4/mmm", "property": "Bader charges", "method": {"name": "r²SCAN, with Bader's analysis of the density", "program": "our DFT code", "known_error": "In our tests on over 100 crystals, our DFT code's and VASP's mean charges of an element differed by 0.01 e in the median, and by about 0.3 e at most, in perchlorates, where our DFT code's match a calculation with all the electrons."}, "notes": ["A Bader charge is not an oxidation state: in a salt it's usually smaller, and in an alloy it also counts how the atoms share the space.", "Our own script averages the atoms' charges, and gives any maximum of the density on a bond between two like atoms of a non-metal or metalloid to those atoms.", "Electrons between the atoms, as in an electride, count as an atom's unless the density has a maximum there."], "structure": {"cell": {"a": 4.291, "c": 4.588}, "sites": [["Sc", "2e", 0, 0.5, 0.5], ["Zr", "1a", 0, 0, 0], ["Al", "1c", 0.5, 0.5, 0], ["O", "1b", 0, 0, 0.5]], "relaxed_in": "r²SCAN", "starting_structure": "a calculated one from the Alexandria database"}, "values": {"mean_charges_e": {"Sc": 1.31, "Zr": 0.83, "Al": -1.88, "O": -1.58}, "mean_basin_volumes_Å3": {"Sc": 12.2, "Zr": 18.8, "Al": 30.3, "O": 11.0}}, "ground_state": {"method": "r²SCAN", "program": "our DFT code", "energy_above_hull_meV_per_atom": 66, "magnetic_order": "none"}, "run_times": {"this_property": ["Our DFT code, r²SCAN single point with Bader charges (5 atoms, 1,008 k-points): 11 s on 4 vCPUs (AMD EPYC)."]}}